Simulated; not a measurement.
{"series": "A molecule breaks one of a surface atom's bonds (the etchant: H₂; the proton's relay: none; the surface: Si(110), with one H on each top Si atom; the site: 1; the atom's end groups: H; the atom's bonds to the solid: 3; the kind of bond: one to the solid)", "what_changes": "the bond", "about": "These values are gathered from the members' own records, and the series may have further members that aren't given here. A pair of members is compared in the methods that have both. The methods disagree on it if two put it in opposite orders, each by more than any stated margin, and it's otherwise too close to tell if one is within that margin. Signs are counted likewise. A percentage is null where the mean size is within the margin. Agreement between methods doesn't show that they're right.", "quantities": [{"quantity": "the barrier from the lowest earlier minimum on the surface to the saddle, in eV", "methods_and_checks": ["Plane-wave PAW DFT on slabs in VASP 6.6.1, with no zero-point terms. A learned potential proposed the structures, r²SCAN+rVV10 converged them, and any other method is a single point on those. Where 17 saddles from the same search were set against experiments, mostly for small molecules on silicon and metals, r²SCAN+rVV10's energy from the gas was off by 0.38 eV on average (70% of their mean size), and too low in 16. Against seven measured activation energies of eliminations from silanes, halodisilanes and germanes in the gas, r²SCAN+rVV10 with zero-point terms was off by 0.18 eV on average (8%), and missed our mark on the changes between like reactions (0.28 eV off, or about 100% of their mean size). On those molecules ωB97M-V (7%) and CCSD(T) (5%) met our marks. The highest step of one atom's removal didn't predict the measured activation energies of eight whole etches of Si and SiO₂, and missed our mark. Three of those, all by halogens or their atoms, had a stage for which no path to a stable product was found, and the other five were off by 0.8 eV on average (about 80%). These checks, and any counts of repeated searches, are from calculations in our DFT code, another code. The quickest 26 of 28 steps that were searched afresh in both codes had the same sort of outcome, though in one a search found only a part of the path. Their r²SCAN+rVV10 barriers and other energies differed by a mean 0.018 eV (under 2%), and by at most 0.05 eV but for two reaction energies (0.13 and 0.28 eV), whose searches probably found different products. The other 2 weren't compared. RPBE has no dispersion term, so can put a state that dispersion binds, as it does a large adsorbed molecule, far too high. The methods' agreement is therefore also counted without it. A value “on a cluster” is a hybrid's on the slab, corrected to the named method on a cluster that is cut from it, and so isn't independent of that hybrid's."], "members": [{"member": "to *Si (a back bond)", "r²SCAN+rVV10": 2.74, "CCSD(T) on a cluster": 2.98, "HSE06-D3(BJ)": 2.7, "rev-vdW-DF2": 2.65, "RPBE": 2.75, "ωB97M-V on a cluster": 2.89}, {"member": "to *SiH (a chain bond)", "r²SCAN+rVV10": 2.88, "CCSD(T) on a cluster": 3.2, "HSE06-D3(BJ)": 2.92, "rev-vdW-DF2": 2.83, "RPBE": 3.02, "ωB97M-V on a cluster": 3.13}], "agreement": {"margin": 0.03, "all methods but CCSD(T) on a cluster and RPBE and ωB97M-V on a cluster": {"on_each_member's_sign": {"agree": 2, "disagree": 0}, "on_each_pair's_order": {"agree": 1, "disagree": 0}}, "all methods": {"on_each_member's_sign": {"agree": 2, "disagree": 0}, "on_each_pair's_order": {"agree": 1, "disagree": 0}}, "HSE06-D3(BJ) against r²SCAN+rVV10": {"on_each_member's_sign": {"agree": 2, "disagree": 0}, "on_each_pair's_order": {"agree": 1, "disagree": 0}, "mean_difference": 0.0, "mean_absolute_difference_as_percent_of_the_mean_size": 1.4, "mean_absolute_difference_in_changes_between_members_as_percent_of_their_mean_size": 57.1}, "rev-vdW-DF2 against r²SCAN+rVV10": {"on_each_member's_sign": {"agree": 2, "disagree": 0}, "on_each_pair's_order": {"agree": 1, "disagree": 0}, "mean_difference": -0.07, "mean_absolute_difference_as_percent_of_the_mean_size": 2.5, "mean_absolute_difference_in_changes_between_members_as_percent_of_their_mean_size": 28.6}, "CCSD(T) on a cluster against r²SCAN+rVV10": {"on_each_member's_sign": {"agree": 2, "disagree": 0}, "on_each_pair's_order": {"agree": 1, "disagree": 0}, "mean_difference": 0.28, "mean_absolute_difference_as_percent_of_the_mean_size": 10.0, "mean_absolute_difference_in_changes_between_members_as_percent_of_their_mean_size": 57.1}, "RPBE against r²SCAN+rVV10": {"on_each_member's_sign": {"agree": 2, "disagree": 0}, "on_each_pair's_order": {"agree": 1, "disagree": 0}, "mean_difference": 0.075, "mean_absolute_difference_as_percent_of_the_mean_size": 2.7, "mean_absolute_difference_in_changes_between_members_as_percent_of_their_mean_size": 92.9}, "ωB97M-V on a cluster against r²SCAN+rVV10": {"on_each_member's_sign": {"agree": 2, "disagree": 0}, "on_each_pair's_order": {"agree": 1, "disagree": 0}, "mean_difference": 0.2, "mean_absolute_difference_as_percent_of_the_mean_size": 7.1, "mean_absolute_difference_in_changes_between_members_as_percent_of_their_mean_size": 71.4}}}, {"quantity": "the largest rise on the whole way from the reactants to the products, any desorption included, in eV", "methods_and_checks": ["Plane-wave PAW DFT on slabs in VASP 6.6.1, with no zero-point terms. A learned potential proposed the structures, r²SCAN+rVV10 converged them, and any other method is a single point on those. Where 17 saddles from the same search were set against experiments, mostly for small molecules on silicon and metals, r²SCAN+rVV10's energy from the gas was off by 0.38 eV on average (70% of their mean size), and too low in 16. Against seven measured activation energies of eliminations from silanes, halodisilanes and germanes in the gas, r²SCAN+rVV10 with zero-point terms was off by 0.18 eV on average (8%), and missed our mark on the changes between like reactions (0.28 eV off, or about 100% of their mean size). On those molecules ωB97M-V (7%) and CCSD(T) (5%) met our marks. The highest step of one atom's removal didn't predict the measured activation energies of eight whole etches of Si and SiO₂, and missed our mark. Three of those, all by halogens or their atoms, had a stage for which no path to a stable product was found, and the other five were off by 0.8 eV on average (about 80%). These checks, and any counts of repeated searches, are from calculations in our DFT code, another code. The quickest 26 of 28 steps that were searched afresh in both codes had the same sort of outcome, though in one a search found only a part of the path. Their r²SCAN+rVV10 barriers and other energies differed by a mean 0.018 eV (under 2%), and by at most 0.05 eV but for two reaction energies (0.13 and 0.28 eV), whose searches probably found different products. The other 2 weren't compared. RPBE has no dispersion term, so can put a state that dispersion binds, as it does a large adsorbed molecule, far too high. The methods' agreement is therefore also counted without it. A value “on a cluster” is a hybrid's on the slab, corrected to the named method on a cluster that is cut from it, and so isn't independent of that hybrid's."], "members": [{"member": "to *Si (a back bond)", "r²SCAN+rVV10": 2.74, "CCSD(T) on a cluster": 2.98, "HSE06-D3(BJ)": 2.7, "rev-vdW-DF2": 2.65, "RPBE": 2.75, "ωB97M-V on a cluster": 2.89}, {"member": "to *SiH (a chain bond)", "r²SCAN+rVV10": 2.88, "CCSD(T) on a cluster": 3.2, "HSE06-D3(BJ)": 2.92, "rev-vdW-DF2": 2.83, "RPBE": 3.02, "ωB97M-V on a cluster": 3.13}], "agreement": {"margin": 0.03, "all methods but CCSD(T) on a cluster and RPBE and ωB97M-V on a cluster": {"on_each_member's_sign": {"agree": 2, "disagree": 0}, "on_each_pair's_order": {"agree": 1, "disagree": 0}}, "all methods": {"on_each_member's_sign": {"agree": 2, "disagree": 0}, "on_each_pair's_order": {"agree": 1, "disagree": 0}}, "HSE06-D3(BJ) against r²SCAN+rVV10": {"on_each_member's_sign": {"agree": 2, "disagree": 0}, "on_each_pair's_order": {"agree": 1, "disagree": 0}, "mean_difference": 0.0, "mean_absolute_difference_as_percent_of_the_mean_size": 1.4, "mean_absolute_difference_in_changes_between_members_as_percent_of_their_mean_size": 57.1}, "rev-vdW-DF2 against r²SCAN+rVV10": {"on_each_member's_sign": {"agree": 2, "disagree": 0}, "on_each_pair's_order": {"agree": 1, "disagree": 0}, "mean_difference": -0.07, "mean_absolute_difference_as_percent_of_the_mean_size": 2.5, "mean_absolute_difference_in_changes_between_members_as_percent_of_their_mean_size": 28.6}, "CCSD(T) on a cluster against r²SCAN+rVV10": {"on_each_member's_sign": {"agree": 2, "disagree": 0}, "on_each_pair's_order": {"agree": 1, "disagree": 0}, "mean_difference": 0.28, "mean_absolute_difference_as_percent_of_the_mean_size": 10.0, "mean_absolute_difference_in_changes_between_members_as_percent_of_their_mean_size": 57.1}, "RPBE against r²SCAN+rVV10": {"on_each_member's_sign": {"agree": 2, "disagree": 0}, "on_each_pair's_order": {"agree": 1, "disagree": 0}, "mean_difference": 0.075, "mean_absolute_difference_as_percent_of_the_mean_size": 2.7, "mean_absolute_difference_in_changes_between_members_as_percent_of_their_mean_size": 92.9}, "ωB97M-V on a cluster against r²SCAN+rVV10": {"on_each_member's_sign": {"agree": 2, "disagree": 0}, "on_each_pair's_order": {"agree": 1, "disagree": 0}, "mean_difference": 0.2, "mean_absolute_difference_as_percent_of_the_mean_size": 7.1, "mean_absolute_difference_in_changes_between_members_as_percent_of_their_mean_size": 71.4}}}, {"quantity": "the saddle's energy from the gas, in eV", "methods_and_checks": ["Plane-wave PAW DFT on slabs in VASP 6.6.1, with no zero-point terms. A learned potential proposed the structures, r²SCAN+rVV10 converged them, and any other method is a single point on those. Where 17 saddles from the same search were set against experiments, mostly for small molecules on silicon and metals, r²SCAN+rVV10's energy from the gas was off by 0.38 eV on average (70% of their mean size), and too low in 16. Against seven measured activation energies of eliminations from silanes, halodisilanes and germanes in the gas, r²SCAN+rVV10 with zero-point terms was off by 0.18 eV on average (8%), and missed our mark on the changes between like reactions (0.28 eV off, or about 100% of their mean size). On those molecules ωB97M-V (7%) and CCSD(T) (5%) met our marks. The highest step of one atom's removal didn't predict the measured activation energies of eight whole etches of Si and SiO₂, and missed our mark. Three of those, all by halogens or their atoms, had a stage for which no path to a stable product was found, and the other five were off by 0.8 eV on average (about 80%). These checks, and any counts of repeated searches, are from calculations in our DFT code, another code. The quickest 26 of 28 steps that were searched afresh in both codes had the same sort of outcome, though in one a search found only a part of the path. Their r²SCAN+rVV10 barriers and other energies differed by a mean 0.018 eV (under 2%), and by at most 0.05 eV but for two reaction energies (0.13 and 0.28 eV), whose searches probably found different products. The other 2 weren't compared. RPBE has no dispersion term, so can put a state that dispersion binds, as it does a large adsorbed molecule, far too high. The methods' agreement is therefore also counted without it. A value “on a cluster” is a hybrid's on the slab, corrected to the named method on a cluster that is cut from it, and so isn't independent of that hybrid's."], "members": [{"member": "to *Si (a back bond)", "r²SCAN+rVV10": 2.72, "CCSD(T) on a cluster": 2.93, "HSE06-D3(BJ)": 2.65, "rev-vdW-DF2": 2.61, "RPBE": 2.76, "ωB97M-V on a cluster": 2.84}, {"member": "to *SiH (a chain bond)", "r²SCAN+rVV10": 2.85, "CCSD(T) on a cluster": 3.16, "HSE06-D3(BJ)": 2.87, "rev-vdW-DF2": 2.79, "RPBE": 3.04, "ωB97M-V on a cluster": 3.09}], "agreement": {"margin": 0.03, "all methods but CCSD(T) on a cluster and RPBE and ωB97M-V on a cluster": {"on_each_member's_sign": {"agree": 2, "disagree": 0}, "on_each_pair's_order": {"agree": 1, "disagree": 0}}, "all methods": {"on_each_member's_sign": {"agree": 2, "disagree": 0}, "on_each_pair's_order": {"agree": 1, "disagree": 0}}, "HSE06-D3(BJ) against r²SCAN+rVV10": {"on_each_member's_sign": {"agree": 2, "disagree": 0}, "on_each_pair's_order": {"agree": 1, "disagree": 0}, "mean_difference": -0.025, "mean_absolute_difference_as_percent_of_the_mean_size": 1.6, "mean_absolute_difference_in_changes_between_members_as_percent_of_their_mean_size": 69.2}, "rev-vdW-DF2 against r²SCAN+rVV10": {"on_each_member's_sign": {"agree": 2, "disagree": 0}, "on_each_pair's_order": {"agree": 1, "disagree": 0}, "mean_difference": -0.085, "mean_absolute_difference_as_percent_of_the_mean_size": 3.1, "mean_absolute_difference_in_changes_between_members_as_percent_of_their_mean_size": 38.5}, "CCSD(T) on a cluster against r²SCAN+rVV10": {"on_each_member's_sign": {"agree": 2, "disagree": 0}, "on_each_pair's_order": {"agree": 1, "disagree": 0}, "mean_difference": 0.26, "mean_absolute_difference_as_percent_of_the_mean_size": 9.3, "mean_absolute_difference_in_changes_between_members_as_percent_of_their_mean_size": 76.9}, "RPBE against r²SCAN+rVV10": {"on_each_member's_sign": {"agree": 2, "disagree": 0}, "on_each_pair's_order": {"agree": 1, "disagree": 0}, "mean_difference": 0.115, "mean_absolute_difference_as_percent_of_the_mean_size": 4.1, "mean_absolute_difference_in_changes_between_members_as_percent_of_their_mean_size": 115.4}, "ωB97M-V on a cluster against r²SCAN+rVV10": {"on_each_member's_sign": {"agree": 2, "disagree": 0}, "on_each_pair's_order": {"agree": 1, "disagree": 0}, "mean_difference": 0.18, "mean_absolute_difference_as_percent_of_the_mean_size": 6.5, "mean_absolute_difference_in_changes_between_members_as_percent_of_their_mean_size": 92.3}}}, {"quantity": "the adsorption energy, in eV", "methods_and_checks": ["Plane-wave PAW DFT on slabs in VASP 6.6.1, with no zero-point terms. A learned potential proposed the structures, r²SCAN+rVV10 converged them, and any other method is a single point on those. Where 17 saddles from the same search were set against experiments, mostly for small molecules on silicon and metals, r²SCAN+rVV10's energy from the gas was off by 0.38 eV on average (70% of their mean size), and too low in 16. Against seven measured activation energies of eliminations from silanes, halodisilanes and germanes in the gas, r²SCAN+rVV10 with zero-point terms was off by 0.18 eV on average (8%), and missed our mark on the changes between like reactions (0.28 eV off, or about 100% of their mean size). On those molecules ωB97M-V (7%) and CCSD(T) (5%) met our marks. The highest step of one atom's removal didn't predict the measured activation energies of eight whole etches of Si and SiO₂, and missed our mark. Three of those, all by halogens or their atoms, had a stage for which no path to a stable product was found, and the other five were off by 0.8 eV on average (about 80%). These checks, and any counts of repeated searches, are from calculations in our DFT code, another code. The quickest 26 of 28 steps that were searched afresh in both codes had the same sort of outcome, though in one a search found only a part of the path. Their r²SCAN+rVV10 barriers and other energies differed by a mean 0.018 eV (under 2%), and by at most 0.05 eV but for two reaction energies (0.13 and 0.28 eV), whose searches probably found different products. The other 2 weren't compared. RPBE has no dispersion term, so can put a state that dispersion binds, as it does a large adsorbed molecule, far too high. The methods' agreement is therefore also counted without it. A value “on a cluster” is a hybrid's on the slab, corrected to the named method on a cluster that is cut from it, and so isn't independent of that hybrid's."], "members": [{"member": "to *Si (a back bond)", "r²SCAN+rVV10": -0.02, "CCSD(T) on a cluster": -0.05, "HSE06-D3(BJ)": -0.05, "rev-vdW-DF2": -0.04, "RPBE": 0.01, "ωB97M-V on a cluster": -0.04}, {"member": "to *SiH (a chain bond)", "r²SCAN+rVV10": -0.03, "CCSD(T) on a cluster": -0.04, "HSE06-D3(BJ)": -0.05, "rev-vdW-DF2": -0.04, "RPBE": 0.01, "ωB97M-V on a cluster": -0.04}], "agreement": {"margin": 0.03, "all methods but CCSD(T) on a cluster and RPBE and ωB97M-V on a cluster": {"on_each_member's_sign": {"agree": 0, "disagree": 0, "too_close_to_tell": 2}, "on_each_pair's_order": {"agree": 0, "disagree": 0, "too_close_to_tell": 1}}, "all methods": {"on_each_member's_sign": {"agree": 0, "disagree": 0, "too_close_to_tell": 2}, "on_each_pair's_order": {"agree": 0, "disagree": 0, "too_close_to_tell": 1}}, "HSE06-D3(BJ) against r²SCAN+rVV10": {"on_each_member's_sign": {"agree": 0, "disagree": 0, "too_close_to_tell": 2}, "on_each_pair's_order": {"agree": 0, "disagree": 0, "too_close_to_tell": 1}, "mean_difference": -0.025, "mean_absolute_difference_as_percent_of_the_mean_size": null, "mean_absolute_difference_in_changes_between_members_as_percent_of_their_mean_size": null}, "rev-vdW-DF2 against r²SCAN+rVV10": {"on_each_member's_sign": {"agree": 0, "disagree": 0, "too_close_to_tell": 2}, "on_each_pair's_order": {"agree": 0, "disagree": 0, "too_close_to_tell": 1}, "mean_difference": -0.015, "mean_absolute_difference_as_percent_of_the_mean_size": null, "mean_absolute_difference_in_changes_between_members_as_percent_of_their_mean_size": null}, "CCSD(T) on a cluster against r²SCAN+rVV10": {"on_each_member's_sign": {"agree": 0, "disagree": 0, "too_close_to_tell": 2}, "on_each_pair's_order": {"agree": 0, "disagree": 0, "too_close_to_tell": 1}, "mean_difference": -0.02, "mean_absolute_difference_as_percent_of_the_mean_size": null, "mean_absolute_difference_in_changes_between_members_as_percent_of_their_mean_size": null}, "RPBE against r²SCAN+rVV10": {"on_each_member's_sign": {"agree": 0, "disagree": 0, "too_close_to_tell": 2}, "on_each_pair's_order": {"agree": 0, "disagree": 0, "too_close_to_tell": 1}, "mean_difference": 0.035, "mean_absolute_difference_as_percent_of_the_mean_size": null, "mean_absolute_difference_in_changes_between_members_as_percent_of_their_mean_size": null}, "ωB97M-V on a cluster against r²SCAN+rVV10": {"on_each_member's_sign": {"agree": 0, "disagree": 0, "too_close_to_tell": 2}, "on_each_pair's_order": {"agree": 0, "disagree": 0, "too_close_to_tell": 1}, "mean_difference": -0.015, "mean_absolute_difference_as_percent_of_the_mean_size": null, "mean_absolute_difference_in_changes_between_members_as_percent_of_their_mean_size": null}}}, {"quantity": "the reaction energy, in eV", "methods_and_checks": ["Plane-wave PAW DFT on slabs in VASP 6.6.1, with no zero-point terms. A learned potential proposed the structures, r²SCAN+rVV10 converged them, and any other method is a single point on those. Where 17 saddles from the same search were set against experiments, mostly for small molecules on silicon and metals, r²SCAN+rVV10's energy from the gas was off by 0.38 eV on average (70% of their mean size), and too low in 16. Against seven measured activation energies of eliminations from silanes, halodisilanes and germanes in the gas, r²SCAN+rVV10 with zero-point terms was off by 0.18 eV on average (8%), and missed our mark on the changes between like reactions (0.28 eV off, or about 100% of their mean size). On those molecules ωB97M-V (7%) and CCSD(T) (5%) met our marks. The highest step of one atom's removal didn't predict the measured activation energies of eight whole etches of Si and SiO₂, and missed our mark. Three of those, all by halogens or their atoms, had a stage for which no path to a stable product was found, and the other five were off by 0.8 eV on average (about 80%). These checks, and any counts of repeated searches, are from calculations in our DFT code, another code. The quickest 26 of 28 steps that were searched afresh in both codes had the same sort of outcome, though in one a search found only a part of the path. Their r²SCAN+rVV10 barriers and other energies differed by a mean 0.018 eV (under 2%), and by at most 0.05 eV but for two reaction energies (0.13 and 0.28 eV), whose searches probably found different products. The other 2 weren't compared. RPBE has no dispersion term, so can put a state that dispersion binds, as it does a large adsorbed molecule, far too high. The methods' agreement is therefore also counted without it. A value “on a cluster” is a hybrid's on the slab, corrected to the named method on a cluster that is cut from it, and so isn't independent of that hybrid's."], "members": [{"member": "to *Si (a back bond)", "r²SCAN+rVV10": 0.41, "CCSD(T) on a cluster": 0.42, "HSE06-D3(BJ)": 0.45, "rev-vdW-DF2": 0.43, "RPBE": 0.53, "ωB97M-V on a cluster": 0.34}, {"member": "to *SiH (a chain bond)", "r²SCAN+rVV10": 0.82, "CCSD(T) on a cluster": 0.75, "HSE06-D3(BJ)": 0.77, "rev-vdW-DF2": 0.86, "RPBE": 1.15, "ωB97M-V on a cluster": 0.65}], "agreement": {"margin": 0.03, "all methods but CCSD(T) on a cluster and RPBE and ωB97M-V on a cluster": {"on_each_member's_sign": {"agree": 2, "disagree": 0}, "on_each_pair's_order": {"agree": 1, "disagree": 0}}, "all methods": {"on_each_member's_sign": {"agree": 2, "disagree": 0}, "on_each_pair's_order": {"agree": 1, "disagree": 0}}, "HSE06-D3(BJ) against r²SCAN+rVV10": {"on_each_member's_sign": {"agree": 2, "disagree": 0}, "on_each_pair's_order": {"agree": 1, "disagree": 0}, "mean_difference": -0.005, "mean_absolute_difference_as_percent_of_the_mean_size": 7.3, "mean_absolute_difference_in_changes_between_members_as_percent_of_their_mean_size": 22.0}, "rev-vdW-DF2 against r²SCAN+rVV10": {"on_each_member's_sign": {"agree": 2, "disagree": 0}, "on_each_pair's_order": {"agree": 1, "disagree": 0}, "mean_difference": 0.03, "mean_absolute_difference_as_percent_of_the_mean_size": 4.9, "mean_absolute_difference_in_changes_between_members_as_percent_of_their_mean_size": 4.9}, "CCSD(T) on a cluster against r²SCAN+rVV10": {"on_each_member's_sign": {"agree": 2, "disagree": 0}, "on_each_pair's_order": {"agree": 1, "disagree": 0}, "mean_difference": -0.03, "mean_absolute_difference_as_percent_of_the_mean_size": 6.5, "mean_absolute_difference_in_changes_between_members_as_percent_of_their_mean_size": 19.5}, "RPBE against r²SCAN+rVV10": {"on_each_member's_sign": {"agree": 2, "disagree": 0}, "on_each_pair's_order": {"agree": 1, "disagree": 0}, "mean_difference": 0.225, "mean_absolute_difference_as_percent_of_the_mean_size": 36.6, "mean_absolute_difference_in_changes_between_members_as_percent_of_their_mean_size": 51.2}, "ωB97M-V on a cluster against r²SCAN+rVV10": {"on_each_member's_sign": {"agree": 2, "disagree": 0}, "on_each_pair's_order": {"agree": 1, "disagree": 0}, "mean_difference": -0.12, "mean_absolute_difference_as_percent_of_the_mean_size": 19.5, "mean_absolute_difference_in_changes_between_members_as_percent_of_their_mean_size": 24.4}}}]}